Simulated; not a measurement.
{"formula": "MgFe2O4", "space_group": "Fd-3m", "property": "electronic permittivity and Born charges", "method": {"name": "HSE06 perturbation theory, with the ions held, on the structure from r²SCAN+U (U = 2.5 eV on Fe), in its magnetic order and averaged over that order's domains", "program": "dft", "known_error": "In our tests of HSE06 on 15 magnetic insulators, beside four in which it gave no value or didn't finish, the electronic permittivity was typically 6% from the measured one, and no crystal's mean error was much over 10%, except in two compounds of Eu, whose values were 20 and 51% too high."}, "notes": ["The indices and the reflectance, at normal incidence, hold well below the gap and above the vibrations, and the polarisability is by Clausius and Mossotti's relation.", "Tensors have x along a and y in the plane of a and b, and a Born tensor is that of the atom at its site's listed position, with a row for each direction of the field.", "The structure's stability wasn't tested in HSE06.", "The remaining notes are on the crystal's structure and ground state.", "A real form can lie above another if it is made at high pressure or temperature. DFT can also misrank two forms, as r²SCAN puts rutile above anatase, and hcp Co above bcc.", "In our tests on oxides, the gap in r²SCAN with a U missed measured ones by 0.5 eV on average, and was about as often too wide as too narrow.", "r²SCAN+U can choose the wrong magnetic order, or give one to a crystal that really has none."], "structure": {"origin_choice": 2, "cell": {"a": 8.468}, "sites": [["Mg", "8a", 0.125, 0.125, 0.125], ["Fe", "16d", 0.5, 0.5, 0.5], ["O", "32e", 0.26, 0.26, 0.26]], "relaxed_in": "r²SCAN+U (U = 2.5 eV on Fe)", "starting_structure": "a calculated one from the Materials Project"}, "values": {"electronic_permittivity": 4.29, "refractive_index": 2.07, "principal_refractive_indices": [2.071, 2.071, 2.071], "birefringence": 0.0, "reflectance_below_the_gap": 0.122, "electronic_polarisability_Å3_per_formula_unit": 9.48, "electronic_permittivity_tensor": [[4.29, 0, 0], [0, 4.29, 0], [0, 0, 4.29]], "born_charges_e": [{"site": "Mg", "mean": 2.26}, {"site": "Fe", "mean": 3.34, "tensor": [[3.34, 0.8, 0.8], [0.8, 3.34, 0.8], [0.8, 0.8, 3.34]]}, {"site": "O", "mean": -2.23, "tensor": [[-2.23, 0.14, 0.14], [0.14, -2.23, 0.14], [0.14, 0.14, -2.23]]}]}, "measured": ["Measured: refractive index 2.38 (spinel, at 589 nm).", "Measured: refractive index 2.38 (magnesioferrite, approximate, artificial).", "Measured: refractive index 2.35 (spinel, at 589 nm)."], "ground_state": {"method": "r²SCAN+U", "program": "dft", "energy_above_hull_meV_per_atom": 44, "magnetic_order": "antiferromagnetic"}, "notes_on_the_results": {"notes": ["The remaining notes are on the crystal's structure and ground state.", "The crystal lies 44 meV per atom above another structure of this formula, one from the Materials Project in space group P4_122."]}, "run_times": {"this_property": ["HSE06 single point (28 atoms, 3×3×3 k-mesh, spin-polarised): 53 s on 16 vCPUs (AMD EPYC).", "HSE06 DFPT permittivity and Born charges with their ground state (28 atoms, 3×3×3 k-mesh, 4×4×4 k-mesh for the field's response in a reduced basis, 2×2×2 k-mesh for the exact exchange in that response, spin-polarised): 69 min on 32 vCPUs (AMD EPYC).", "Together these used 37 vCPU-hours."]}}